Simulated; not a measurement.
{"formula": "WCoPt14", "space_group": "P4/mmm", "property": "magnetic ground state among collinear orders", "method": {"name": "r²SCAN", "program": "dft", "known_error": "On metals of V to Ni other than oxides and halides in our tests, it told rightly whether a magnet has a net moment or is an antiferromagnet in 82 of 96, made strong magnets' net moments 14% too large on average, and gave moments to 13 of 22 that have no magnetic order. Its competing phases and elements may have used any of our builds. Put on one zero, their energies agreed within 0.13 meV per atom in nine of ten, but about one magnetic run in fifty ended in another state."}, "notes": ["The moments are spins alone, and a site's is that within a sphere whose radius is about 0.4 of its atom's shortest bond.", "A label such as Pt5 counts that element's sites, in the structure's order.", "The values with spin–orbit coupling rest on a further run, with no atom moved and the spins started along c. All the others leave it out.", "r²SCAN puts the magnetic metals Cr, Fe and Co too low in energy beside many of their compounds, so one that has been made can seem unstable, most of all where that element is among its competing phases.", "Plain r²SCAN's moments in the antiferromagnetic metals that we tested were about right where the measured ones are large, but 1 to 2 μB too high where those are about 2 μB or less. Plain r²SCAN also gives moments, small or large, to many metals that have no magnetic order."], "caution": "Some of these results are doubtful; see the notes after them.", "values": {"magnetic_order": "antiferromagnetic", "kind_of_order_is_decided_in_this_method": true, "net_moment_μB_per_formula_unit": 0.0, "site_moments_μB": {"Co": [2.34, -2.34], "Pt5": [0.04, -0.04]}, "with_spin_orbit": {"sizes_of_spin_moments_μB": {"Co": 2.32}}, "without_it_on_the_same_k_points": {"sizes_of_spin_moments_μB": {"Co": 2.34}}, "list_of_orders": [{"order": "the ground state's order (spins opposed in all of the Co–Co pairs at 5.55 Å and all at 7.85 Å)", "energy_meV_per_magnetic_atom": -2.9}, {"order": "parallel spins", "energy_meV_per_magnetic_atom": 0}, {"order": "spins opposed in none of the Co–Co pairs at 5.55 Å and all at 7.85 Å", "energy_meV_per_magnetic_atom": 0.9}, {"order": "spins opposed in all of the Co–Co pairs at 5.55 Å and none at 7.85 Å", "energy_meV_per_magnetic_atom": 1.1}]}, "structure": {"cell": {"a": 5.533, "c": 7.889}, "sites": [["W", "1a", 0, 0, 0], ["Co", "1c", 0.5, 0.5, 0], ["Pt", "1b", 0, 0, 0.5], ["Pt", "1d", 0.5, 0.5, 0.5], ["Pt", "2e", 0, 0.5, 0.5], ["Pt", "2f", 0, 0.5, 0], ["Pt", "8r", 0.2493, 0.2493, 0.2409]], "relaxed_in": "r²SCAN", "starting_structure": "a calculated one from the Alexandria database"}, "ground_state": {"method": "r²SCAN", "program": "dft", "energy_above_hull_meV_per_atom": 22}, "notes_on_the_results": {"notes": ["By their coarse meshes of k-points, the list's energies can be several meV off.", "Spins are opposed in all of the Co–Co pairs at 5.53 Å and in none at 7.82 Å. The spins form alternating (111) layers, 3.5 Å apart.", "This is the lowest state found from seven collinear starts. The list's distances and energies, per Co, are from rougher runs with fewer k-points, on the structure relaxed from parallel spins. With the two compared states relaxed and with the full k-points, this state lies 6.9 meV per Co below parallel spins. The list leaves out further states, from +2.0 up."]}}